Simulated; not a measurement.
{"formula": "YAgHg2F8", "space_group": "I422", "property": "spin–orbit splittings at the band edges", "method": {"name": "r²SCAN with spin–orbit coupling", "program": "dft", "known_error": "In our tests on 11 semiconductors with no atom heavier than tellurium, r²SCAN's split-off energies were typically 5% under the measured ones (in Carrier and Wei, arXiv:cond-mat/0403409), while its gaps are usually too narrow, and its spin splittings have had only one test against measurement (Sakano et al., arXiv:1205.3005)."}, "notes": ["The bands, and so the gap, were made self-consistent with spin–orbit coupling, with no atom moved.", "Coordinates of k are in the reciprocal axes of the conventional cell.", "The remaining notes are on the crystal's structure and ground state.", "r²SCAN puts Cu's and Ag's filled d levels too high, so such a compound's gap is typically 1 to 2 eV too narrow, and can close.", "With spin–orbit coupling a gap in r²SCAN is usually too narrow, so it needn't be nearer the real one than the gap without."], "caution": "Some of these results are doubtful; see the notes after them.", "values": {"r²SCAN_gap_without_the_coupling_eV": 1.01, "r²SCAN_gap_with_the_coupling_eV": 0.9, "valence_top_at": "zone-boundary point k = (0, 0, 1)", "conduction_bottom_at": "Γ", "valence_spin_splitting_meV": 0, "valence_spin_splitting_coefficient_α_eV_Å": "under 0.05", "conduction_spin_splitting_meV": 0, "conduction_spin_splitting_coefficient_α_eV_Å": "under 0.05"}, "structure": {"cell": {"a": 5.611, "c": 10.94}, "sites": [["Ag", "2a", 0, 0, 0], ["Y", "2b", 0, 0, 0.5], ["Hg", "4d", 0, 0.5, 0.25], ["F", "16k", 0.2115, 0.2537, 0.6224]], "relaxed_in": "r²SCAN", "starting_structure": "a calculated one, made by putting other elements into a structure from the Materials Project or the Crystallography Open Database and relaxing it with the learned potential PET-OMat"}, "ground_state": {"method": "r²SCAN", "program": "dft", "energy_above_hull_meV_per_atom": 24, "magnetic_order": "none"}, "notes_on_the_results": {"notes": ["Without the coupling, the valence edge at the zone-boundary point k = (0, 0, 1) has three levels within 198 meV. With it, the second pair of levels there lies 220 meV lower than the first, and the third 294 meV lower. The closest fit to one threefold level has a split-off energy of 176 meV, with the reverse of the coupling's sign in p orbitals. That doesn't count as a value, since unrelated levels can fit an energy so far under their spread by chance.", "Without the coupling, the conduction edge isn't a threefold level that lies clear of the other bands, so it gets no split-off energy.", "Spins at the valence edge: the band's two branches lie within 1 meV of each other. Near the zone-boundary point k = (0, 0, 1) they have no splitting that is linear in k, or one with a coefficient under 0.05 eV Å. The fit gives about 0.005, which is too small to be resolved here.", "Spins at the conduction edge: the band's two branches lie within 1 meV of each other. Near Γ they have no splitting that is linear in k, or one with a coefficient under 0.05 eV Å. The fit gives about 0.012, which is too small to be resolved here."]}, "run_times": {"this_property": ["r²SCAN+SOC single point with band energies (12 atoms, 75 k-points, with a search for the band edges over many further k-points): 20 s on 16 vCPUs (AMD EPYC)."]}}